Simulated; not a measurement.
{"formula": "Ba2CrO4", "space_group": "P2_1/c", "property": "electric field gradients and quadrupole couplings", "method": {"name": "r²SCAN+U (U = 1 eV on Cr)", "program": "dft", "known_error": "In our tests on 74 crystals, none a known magnet or with a U, 83 quadrupole couplings lay typically 10% from the measured ones, but small ones can be far off, and in four salts with nearly degenerate d orbitals Fe's Mössbauer splittings were mostly 1.6 to 3 times too large."}, "notes": ["The gradients are for atoms at rest. Vzz is the tensor's principal value of largest size. A coupling is the size of eQVzz/h, for the isotope's tabulated quadrupole moment Q (Stone, IAEA, INDC(NDS)-0833, 2021). A site's number counts its element's sites in the structure's order.", "The gradients are those of the magnetic state, whose order, uneven filling of the orbitals or slight distortion can give a site a gradient or an asymmetry that the structure's symmetry forbids. Where it makes a site's atoms differ, the largest is given. An NQR line leaves out the hyperfine field of that order, which would split it.", "The remaining notes are on the crystal's structure and ground state.", "In our tests on oxides, the gap in r²SCAN with a U missed measured ones by 0.5 eV on average, and was about as often too wide as too narrow.", "r²SCAN+U can choose the wrong magnetic order, or give one to a crystal that really has none."], "caution": "Some of these results are doubtful; see the notes after them.", "structure": {"cell": {"a": 5.973, "b": 7.636, "c": 11.802, "beta": 117.62}, "sites": [["Ba", "4e", 0.0358, -0.0024, 0.3036], ["Ba", "4e", 0.3156, 0.6533, 0.5742], ["Cr", "4e", 0.3367, 0.2184, 0.5803], ["O", "4e", 0.1476, 0.178, 0.1403], ["O", "4e", 0.2199, 0.1848, 0.9246], ["O", "4e", 0.2993, 0.5089, 0.0758], ["O", "4e", 0.3451, 0.7169, 0.3346]], "relaxed_in": "r²SCAN+U (U = 1 eV on Cr)", "starting_structure": "a guess, made by putting other elements into another crystal's structure, and relaxing or resizing it with learned potentials"}, "values": {"sites": {"Ba1": {"Vzz_1e21_V_per_m2": 9.16, "asymmetry": 0.89, "isotope": "137Ba", "quadrupole_coupling_size_MHz": 52.3, "highest_NQR_line_MHz": 29.4}, "Ba2": {"Vzz_1e21_V_per_m2": -8.34, "asymmetry": 0.6, "isotope": "137Ba", "quadrupole_coupling_size_MHz": 47.6, "highest_NQR_line_MHz": 25.2}, "Cr": {"Vzz_1e21_V_per_m2": 1.48, "asymmetry": 0.08, "isotope": "53Cr", "quadrupole_coupling_size_MHz": 5.36, "highest_NQR_line_MHz": 2.68}, "O1": {"Vzz_1e21_V_per_m2": 3.48, "asymmetry": 0.37, "Vzz_axis": "towards a neighbouring Cr", "isotope": "17O", "quadrupole_coupling_size_MHz": 2.15, "highest_NQR_line_MHz": 0.629}, "O2": {"Vzz_1e21_V_per_m2": 3.89, "asymmetry": 0.27, "Vzz_axis": "towards a neighbouring Cr", "isotope": "17O", "quadrupole_coupling_size_MHz": 2.41, "highest_NQR_line_MHz": 0.712}, "O3": {"Vzz_1e21_V_per_m2": 3.04, "asymmetry": 0.01, "Vzz_axis": "towards a neighbouring Cr", "isotope": "17O", "quadrupole_coupling_size_MHz": 1.88, "highest_NQR_line_MHz": 0.564}, "O4": {"Vzz_1e21_V_per_m2": 2.97, "asymmetry": 0.4, "Vzz_axis": "towards a neighbouring Cr", "isotope": "17O", "quadrupole_coupling_size_MHz": 1.84, "highest_NQR_line_MHz": 0.535}}}, "ground_state": {"method": "r²SCAN+U", "program": "dft", "energy_above_hull_meV_per_atom": 0, "magnetic_order": "antiferromagnetic", "kind_of_order_is_decided_in_this_method": false}, "notes_on_the_results": {"notes": ["By Löwdin's projections, O1's p orbital along the axis of Vzz holds 1.56 electrons, and the two across it 1.69 each on average; O2's p orbital along the axis of Vzz holds 1.56 electrons, and the two across it 1.69 each on average; O3's p orbital along the axis of Vzz holds 1.55 electrons, and the two across it 1.69 each on average. These counts move charge from anions to cations, so they compare only between sites with like neighbours, and to about 0.03 electron. In our tests an imbalance of under 0.2 electron followed the gradient poorly.", "Where the asymmetry is near 1, Vzz's sign and axis say little.", "The remaining notes are on the crystal's structure and ground state.", "The magnetic order is undecided, since the lowest states are too close to rank with confidence.", "The gap depends on the order: in r²SCAN+U and on the same k-points, another state, with a net moment of 1.0 μB per formula unit, has a gap that is 0.12 eV narrower.", "The electrons with a U may settle in several states, and this is the lowest that a search found in this cell."]}, "run_times": {"this_property": ["r²SCAN+U single point with electric field gradients (28 atoms, 90 k-points, spin-polarised): 58 s on 16 vCPUs (AMD EPYC).", "r²SCAN+U single point (28 atoms, 90 k-points, spin-polarised): 2.0 min on 16 vCPUs (AMD EPYC).", "Together these used 47 vCPU-minutes."]}}